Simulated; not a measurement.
{"formula": "CaRh2O6", "space_group": "P-31m", "property": "band gap and magnetic moments under pressure", "method": {"name": "r²SCAN, from cells of slightly less and more volume with the shape and atoms relaxed, at 0 K", "program": "dft", "known_error": "In our tests of r²SCAN on nine mostly stiff crystals without moments, the gap's dE/d ln V was on average 1.0 eV from the measured one and its dE/dP 7 meV per GPa, though a soft crystal's error per GPa can be many times that, and those tests say nothing of a magnet's slopes."}, "notes": ["The remaining notes are on the crystal's structure and ground state.", "r²SCAN can choose the wrong magnetic order, or give one to a crystal that really has none."], "caution": "The crystal's structure or ground state is in some doubt; see the notes after the results.", "structure": {"cell": {"a": 5.138, "c": 4.976}, "sites": [["Ca", "1a", 0, 0, 0], ["Rh", "2d", "1/3", "2/3", 0.5], ["O", "6k", 0.3665, 0, 0.288]], "relaxed_in": "r²SCAN", "starting_structure": "a calculated one from the Alexandria database"}, "values": {"gap_slope_with_pressure_meV_per_GPa": -13.6, "gap_slope_with_log_volume_eV": 1.32, "least_direct_gap_slope_with_log_volume_eV": 1.29, "log_moment_slope_with_log_volume": 0.4, "hydrostatic_bulk_modulus_GPa": 96.9}, "ground_state": {"method": "r²SCAN", "program": "dft", "energy_above_hull_meV_per_atom": 68, "band_gap_eV": 0.3, "magnetic_order": "antiferromagnetic"}, "notes_on_the_results": {"notes": ["With 1% less and more volume (steps of 0.01 in ln V), and the shape and atoms relaxed, in the same magnetic order, the pressure changes by +0.99 and −0.95 GPa, which is a bulk modulus of 96.9 GPa. Each 1% of volume changes a by 0.12% and c by 0.75%.", "The r²SCAN gap changes by −14 meV when squeezed and by +12 meV when stretched, so dE/d ln V is 1.32 eV and dE/dP is −13.6 meV per GPa.", "The least direct gap changes by −13 meV when squeezed and by +12 meV when stretched, so its dE/d ln V is 1.29 eV and its dE/dP is −13.4 meV per GPa.", "The integral of the spin density's size, which is 0.38 μB per atom, changes by −0.42% when squeezed and by +0.38% when stretched, so d ln m/d ln V is 0.40.", "The remaining notes are on the crystal's structure and ground state.", "In its magnetic order, a distortion strains the crystal by up to 1.2% and shifts atoms by up to 0.03 Å, which is averaged out in the structure that is given.", "Without a U, the gap in r²SCAN of a compound with moments on an open d shell can be several times too narrow.", "The ground state leaves out spin–orbit coupling, which is strong on Rh, and can change or remove the moments, and with them the order and any gap."]}, "run_times": {"this_property": ["r²SCAN relaxation in a fixed cell, 7 runs (18 atoms, 160 k-points, spin-polarised): from 12 s (1 step) to 33 s (5 steps) on 16 vCPUs (AMD EPYC), summing to 2.6 min.", "r²SCAN single point with band energies, 3 runs (18 atoms, 160 k-points, spin-polarised): from 15 s (bands at 37 k-points) to 21 s (bands at 63 k-points) on 16 vCPUs (AMD EPYC), summing to 54 s.", "Together these used 56 vCPU-minutes."]}}